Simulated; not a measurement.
{"material": "amorphous In₇₅Hf₂₅ oxide", "family": "amorphous oxide semiconductors", "design": {"base": "In", "second": "Hf", "second_percent": 25, "third": null, "third_percent": 0, "fourth": null, "fourth_percent": 0}, "nominal_atomic_percent": {"Hf": 9.52, "In": 28.57, "O": 61.9}, "method": "One cell of this glass, which learned potentials quenched from the melt and DFT then relaxed. One cell's values scatter about the glass's. Springs kept the hot anions from pairing. So fast a quench leaves more disorder than a real glass has, and the composition may really crystallise or unmix. VASP then calculated the cells in r²SCAN+rVV10 at one k-point, without spin. A cell counts as relaxed if no force is over 0.15 eV/Å. A learned potential proposes how the ions follow a strain or a field, and directions in which it slides are pinned. That can leave one cell's modulus a fifth too high. The moduli are Voigt's averages, an upper bound. Neighbours are counted within 1.32 times the cation's usual distance to its three nearest anions, and their means are over the cations. The mean bond length averages each kind of bond's median. The formation energy is from the elements' crystals and molecules, whose runs had their own cutoff and k-meshes, with no correction. The electrons' responses are plain r²SCAN's. ε∞ is from our DFT code, by perturbation theory on a 3×3×3 mesh, with the cells as VASP had relaxed them. The ions' part of κ is VASP's, with Born charges from a finite field at one k-point. The spectrum is VASP's, of independent electrons on a 3×3×3 mesh, with the empty bands raised by HSE06's shift. Tauc's line is fitted where α is 30,000 to 200,000 per cm, and no gap is given where it ends well below the cells' lowest transitions. The index is at 633 nm, from our DFT code's ε∞, with that spectrum's dispersion.", "check_against_measurements": {"summary": "Against measurements on dense films and bulk glasses of oxides and oxynitrides, this method's mean error, and its root-mean-square error in a change, were: density 1% low and 5% (45 cases); Young's modulus 18% low and 21% (29 cases); index 1% high and 3% (34 cases); dielectric constant κ 3% low and 37% (76 cases); Tauc gap 13% low and 23% (31 cases, and 1 with no value). Over amorphous materials of all sorts, they were 1% high and 2% for 50 bond lengths, and 1% high and 13% for 53 coordination numbers. No formation energy or thermal conductivity was compared. Those cases had ε∞ from VASP's finite field at one k-point, so the index and κ with our DFT code's ε∞ haven't been compared with measurements.", "properties": {"density": {"bar": "met", "least_change_taken_as_resolved": "12%"}, "Young's modulus": {"bar": "missed, with an error in a change of 21% (23% among films), against a bar of 11% and 64% for predicting no change", "least_change_taken_as_resolved": "26%"}, "refractive index": {"bar": "missed, with an error in a change of 4.1% among films, against a bar of 3.5% and 19% for predicting no change", "least_change_taken_as_resolved": "7%"}, "dielectric constant κ": {"bar": "missed, with an error in a change of 37% (45% among films), against a bar of 15% and 90% for predicting no change", "least_change_taken_as_resolved": "57%"}, "mean bond length": {"bar": "missed, with an error in a change of 2.7% among films, against a bar of 2% and 22% for predicting no change", "least_change_taken_as_resolved": "4%"}, "mean coordination number": {"bar": "missed, with an error in a change of 13% (15% among films), against a bar of 10% and 69% for predicting no change", "least_change_taken_as_resolved": "17%"}}}, "atoms_in_the_cell": {"Hf": 9, "In": 28, "O": 60}, "density_g_per_cm3": 7.603, "youngs_modulus_gpa": 114.016, "mean_coordination": 5.838, "mean_bond_length_angstrom": 2.15, "formation_energy_ev_per_atom": -2.313, "static_dielectric_constant": 17.551, "refractive_index": 2.148, "bulk_modulus_gpa": 125.133, "shear_modulus_gpa": 42.287, "electronic_dielectric_constant": 4.414, "hse06_gap_between_levels_at_gamma_ev": 2.721, "failures": [], "structure_from_the_learned_potential": {"cubic_cell_side_angstrom": 10.826, "positions_angstrom": {"Hf": [[1.138, 9.328, 10.589], [3.171, 1.177, 10.162], [7.674, 4.418, 8.968], [0.298, 7.231, 2.372], [9.1, 1.997, 3.647], [3.157, 10.251, 2.237], [0.051, 9.519, 4.578], [5.894, 0.783, 3.373], [2.609, 6.482, 4.718]], "In": [[9.243, 7.447, 9.885], [8.306, 2.168, 6.716], [0.941, 1.058, 7.601], [8.526, 9.726, 1.72], [2.549, 4.0, 1.564], [5.207, 4.243, 3.293], [10.602, 4.531, 6.533], [8.659, 10.44, 8.902], [2.708, 3.599, 6.967], [5.652, 4.595, 6.411], [3.512, 7.062, 8.396], [6.045, 9.027, 7.578], [0.793, 5.443, 9.704], [5.743, 7.803, 3.954], [8.388, 5.123, 3.946], [7.233, 1.874, 0.67], [1.973, 1.846, 3.97], [8.478, 7.11, 6.779], [9.637, 4.196, 1.071], [5.106, 1.389, 7.452], [7.89, 10.069, 5.377], [3.348, 7.018, 1.195], [0.206, 1.423, 0.788], [5.423, 9.715, 10.68], [0.573, 8.363, 7.48], [3.164, 9.737, 5.44], [4.728, 4.545, 10.114], [6.593, 6.613, 0.992]], "O": [[9.424, 3.197, 5.2], [9.621, 0.228, 4.556], [0.801, 3.984, 0.472], [1.27, 10.051, 6.411], [1.913, 8.606, 1.641], [9.719, 0.936, 7.695], [3.146, 3.472, 3.418], [0.264, 7.253, 0.242], [0.099, 2.176, 2.816], [3.15, 10.026, 0.075], [3.968, 0.531, 3.973], [6.551, 3.334, 10.293], [4.54, 5.18, 1.463], [9.657, 8.824, 6.127], [7.927, 8.361, 8.46], [1.955, 8.305, 9.029], [7.25, 1.302, 4.902], [6.711, 4.139, 4.719], [10.425, 6.599, 8.108], [4.704, 10.328, 6.61], [7.229, 0.005, 7.33], [7.95, 0.805, 2.339], [9.845, 8.673, 3.037], [5.075, 10.738, 1.695], [5.101, 8.072, 1.261], [1.336, 2.258, 5.913], [7.123, 5.662, 7.461], [4.998, 0.651, 9.494], [2.891, 5.98, 10.227], [10.458, 10.237, 0.891], [5.793, 2.44, 2.319], [8.32, 3.525, 2.51], [6.829, 6.287, 2.996], [2.302, 1.169, 1.49], [9.504, 5.963, 5.437], [4.175, 5.061, 7.964], [1.1, 4.098, 8.177], [2.841, 7.669, 6.429], [4.417, 2.889, 6.062], [1.027, 7.725, 4.306], [1.698, 5.074, 5.671], [6.349, 5.86, 9.975], [3.763, 8.525, 3.788], [9.174, 3.742, 7.869], [4.977, 8.332, 9.128], [1.187, 0.576, 9.784], [6.843, 9.619, 3.539], [9.898, 5.721, 2.495], [2.082, 6.039, 2.599], [6.807, 8.16, 5.811], [10.35, 9.227, 9.206], [8.101, 7.994, 0.691], [9.128, 5.325, 10.191], [9.275, 2.325, 0.113], [3.447, 3.071, 10.71], [2.943, 1.688, 8.166], [7.449, 10.631, 10.647], [6.602, 2.926, 7.669], [4.578, 5.93, 4.707], [1.645, 10.51, 3.781]]}}, "structure_relaxed_by_dft": {"cubic_cell_side_angstrom": 10.808, "positions_angstrom": {"Hf": [[1.136, 9.31, 10.569], [3.19, 1.165, 10.16], [7.649, 4.42, 8.957], [0.288, 7.223, 2.367], [9.09, 2.005, 3.627], [3.155, 10.211, 2.247], [0.053, 9.518, 4.574], [5.891, 0.776, 3.369], [2.603, 6.472, 4.697]], "In": [[9.216, 7.448, 9.871], [8.29, 2.171, 6.702], [0.952, 1.059, 7.598], [8.518, 9.714, 1.71], [2.525, 3.987, 1.564], [5.193, 4.214, 3.298], [10.59, 4.515, 6.514], [8.661, 10.44, 8.886], [2.716, 3.589, 6.957], [5.645, 4.591, 6.4], [3.501, 7.042, 8.388], [6.035, 9.019, 7.581], [0.755, 5.407, 9.68], [5.732, 7.799, 3.94], [8.381, 5.116, 3.943], [7.198, 1.856, 0.656], [1.978, 1.84, 3.971], [8.468, 7.112, 6.766], [9.601, 4.182, 1.062], [5.115, 1.387, 7.446], [7.875, 10.06, 5.371], [3.335, 7.009, 1.182], [0.213, 1.439, 0.761], [5.439, 9.677, 10.68], [0.584, 8.338, 7.457], [3.159, 9.72, 5.444], [4.712, 4.535, 10.098], [6.582, 6.576, 1.002]], "O": [[9.418, 3.204, 5.182], [9.596, 0.234, 4.529], [0.783, 3.943, 0.462], [1.264, 10.042, 6.393], [1.895, 8.586, 1.643], [9.715, 0.932, 7.659], [3.141, 3.462, 3.413], [0.253, 7.247, 0.247], [0.107, 2.184, 2.806], [3.152, 9.986, 0.087], [3.965, 0.518, 3.978], [6.533, 3.343, 10.286], [4.553, 5.18, 1.464], [9.64, 8.83, 6.125], [7.909, 8.368, 8.447], [1.955, 8.288, 9.016], [7.235, 1.314, 4.9], [6.708, 4.131, 4.715], [10.41, 6.577, 8.09], [4.689, 10.31, 6.618], [7.21, 0.027, 7.324], [7.934, 0.806, 2.335], [9.825, 8.662, 3.035], [5.068, 10.727, 1.683], [5.097, 8.051, 1.286], [1.344, 2.244, 5.908], [7.112, 5.671, 7.444], [5.02, 0.643, 9.5], [2.862, 5.952, 10.217], [10.439, 10.227, 0.874], [5.783, 2.435, 2.31], [8.283, 3.524, 2.498], [6.86, 6.31, 3.006], [2.299, 1.154, 1.47], [9.498, 5.97, 5.427], [4.161, 5.051, 7.948], [1.098, 4.066, 8.167], [2.822, 7.655, 6.424], [4.418, 2.877, 6.035], [1.028, 7.725, 4.301], [1.701, 5.055, 5.661], [6.333, 5.867, 9.945], [3.739, 8.512, 3.777], [9.16, 3.745, 7.858], [4.951, 8.323, 9.123], [1.202, 0.568, 9.754], [6.825, 9.613, 3.532], [9.901, 5.689, 2.49], [2.073, 6.022, 2.596], [6.782, 8.158, 5.807], [10.34, 9.21, 9.179], [8.07, 7.978, 0.693], [9.115, 5.321, 10.169], [9.24, 2.309, 0.102], [3.445, 3.058, 10.713], [2.966, 1.689, 8.166], [7.455, 10.605, 10.632], [6.587, 2.938, 7.673], [4.571, 5.939, 4.687], [1.633, 10.506, 3.755]]}}, "run_times": ["r²SCAN response to a field in our DFT code, 4 runs (97 to 100 atoms): 31 to 33 s each on one H100."]}